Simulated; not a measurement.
{"formula": "BaLa2F8", "space_group": "P4/mmm", "property": "band gap", "method": {"name": "HSE06, without phonons or spin–orbit coupling, but for the values that name the coupling", "program": "dft"}, "caution": "The crystal's structure or ground state is in some doubt; see the notes after the results.", "values": {"band_gap_eV": 8.81, "gap_type": "direct", "valence_top_at": "Γ", "conduction_bottom_at": "Γ", "least_direct_gap_eV": 8.81, "band_gap_with_spin_orbit_eV": 8.79}, "structure": {"cell": {"a": 5.757, "c": 6.302}, "sites": [["Ba", "1a", 0, 0, 0], ["La", "2e", 0, 0.5, 0.5], ["F", "8r", 0.2419, 0.2419, 0.288]], "relaxed_in": "r²SCAN", "starting_structure": "a calculated one from the Alexandria database"}, "ground_state": {"method": "r²SCAN", "program": "dft", "energy_above_hull_meV_per_atom": 102, "band_gap_eV": 7.05, "magnetic_order": "none"}, "notes_on_the_results": {"notes": ["The gap with spin–orbit coupling is HSE06's, less the 0.02 eV that the coupling takes from the gap in r²SCAN on this structure.", "The remaining notes are on the crystal's structure and ground state.", "Another structure of this formula, one built by analogy with a form of BaY₂F₈, in space group C2/m, lies 64 meV per atom below the crystal."], "on_the_method": {"known_error": "In our tests on 19 halides to which it gave over 6 eV, HSE06 was 2 eV narrower than the measured gap on average."}}, "run_times": {"this_property": ["HSE06 single point with band energies (11 atoms, 32 k-points, bands at 1 k-point): 10 s on 16 vCPUs (AMD EPYC).", "r²SCAN+SOC single point with band energies (11 atoms, 48 k-points, with a search for the band edges over many further k-points): 11 s on 16 vCPUs (AMD EPYC).", "Together these used 5.6 vCPU-minutes.", "Of these, the runs added for a study of the band edges with spin–orbit coupling (methods run: r²SCAN+SOC) used 2.9 vCPU-minutes.", "A calculation may also rest on runs that weren't added for it."]}}